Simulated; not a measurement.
{"material": "amorphous Ta₀.₇Y₀.₃O₂.₂ on 4H-SiC", "family": "amorphous insulators on GaN and silicon carbide", "design": {"channel": "4H-SiC", "host": "Ta", "guest": "Y", "share": 0.3, "nitrogen": 0}, "what": "one periodic stack of amorphous Ta₀.₇Y₀.₃O₂.₂ and 4H-SiC(0001), with two interfaces", "formula": "Ta21Y9C120H24O78Si120", "method": "Quenched from the melt with the learned potential PET-MAD, and partly relaxed in r²SCAN with the channel's inner planes held. The barriers use this stack's line-up, HSE06 edges for the channel, and dielectric-dependent PBE0 edges for the vibrating glass. The channel is two mirrored halves, whose backs are capped with hydrogen and face each other across a gap.", "check_against_measurements": {"summary": "Barriers for holes were compared with 18 photoemission values from three groups, mostly of simple oxides on GaN. A change of insulator within one group's values was 0.63 eV off, against 1.03 eV for predicting no change, but among the metal oxides alone it was hardly better than predicting no change. Barriers for electrons failed the same check (1.6 eV off, no better than no change), and oxynitrides, the interface's own dipole and the other properties are unchecked.", "properties": {"barrier for holes": {"bar": "missed, with an error in a change of 0.63 eV, where 0.5 was allowed and predicting no change gives 1.03", "least_change_taken_as_resolved": "0.65 eV"}}, "failed": {"barrier for electrons": "an error in a change of 1.63 eV, against a bar of 0.50 and 1.60 for predicting no change"}}, "known_limit": "Against 12 measured cases on GaN and SiC, ten of this method's conduction edges were within about 0.8 eV, as often high as low. MgO's was about 3 eV too low, and that of an oxide of Al and Ti 1.5 eV too high. So a change in the barrier for electrons between insulators was no better than predicting none.", "caveats": ["By our own rule, a cell is partly crystallised if its cations' strongest Bragg peak is over half a perfect crystal's. Glassy ones have 0.15 to 0.4 of it, and some lie between.", "The hybrid's gaps of these glasses can miss those of real films by about 2 eV either way. Silica's is 9.9 eV against a measured 8.9 (Afanas'ev and Stesmans, 2000), and MgO's barriers on GaN are 2.3 eV for holes and 0.1 for electrons, against a measured 1.2 and 2.8 (Supardan and colleagues, 2019)."], "quench_ps": 13.8, "partly_crystallised": false, "strongest_bragg_peak_of_the_cations": 0.237, "barriers_ev": {"electrons": -0.102, "holes": 2.825}, "r2scan_gap_at_one_k_point_ev": 2.0, "largest_force_left_ev_angstrom": 0.083, "structure_from_learned_potential": {"lattice_angstrom": [[9.228, 5.328, 0.0], [-9.228, 5.328, 0.0], [0.0, 0.0, 45.815]], "sites_fractional": [["Si", 0.0062, 0.5114, 0.5983], ["Si", 0.1686, 0.8393, 0.5976], ["Si", 0.0021, 0.0054, 0.599], ["Si", 0.1678, 0.3365, 0.5988], ["Si", 0.3372, 0.6692, 0.597], ["Si", 0.3367, 0.1732, 0.598], ["Si", 0.5039, 0.5034, 0.5977], ["Si", 0.6693, 0.839, 0.6002], ["Si", 0.4988, 0.0023, 0.5986], ["Si", 0.6667, 0.3378, 0.5973], ["Si", 0.8374, 0.6718, 0.5996], ["Si", 0.8326, 0.171, 0.5998], ["C", 0.1718, 0.6735, 0.5839], ["C", 0.3347, 0.0053, 0.5846], ["C", 0.1688, 0.171, 0.5847], ["C", 0.3353, 0.5007, 0.584], ["C", 0.5035, 0.8374, 0.5847], ["C", 0.5016, 0.3375, 0.5835], ["C", 0.67, 0.6722, 0.5857], ["C", 0.8341, 0.0049, 0.5856], ["C", 0.6672, 0.1699, 0.5849], ["C", 0.8358, 0.5048, 0.5849], ["C", 0.0008, 0.8374, 0.5845], ["C", 0.0007, 0.3382, 0.5858], ["Si", 0.1675, 0.6678, 0.543], ["Si", 0.3334, 0.0009, 0.5433], ["Si", 0.167, 0.1674, 0.5435], ["Si", 0.3335, 0.4995, 0.5431], ["Si", 0.5011, 0.8342, 0.5435], ["Si", 0.4999, 0.3339, 0.5428], ["Si", 0.6675, 0.668, 0.5438], ["Si", 0.8331, 0.0007, 0.5439], ["Si", 0.6669, 0.167, 0.5436], ["Si", 0.8337, 0.501, 0.5435], ["Si", 0.9997, 0.8339, 0.5435], ["Si", 0.9998, 0.3338, 0.5439], ["C", 0.1667, 0.5, 0.5296], ["C", 0.3333, 0.8333, 0.5296], ["C", 0.1667, 1.0, 0.5296], ["C", 0.3333, 0.3333, 0.5296], ["C", 0.5, 0.6667, 0.5296], ["C", 0.5, 0.1667, 0.5296], ["C", 0.6667, 0.5, 0.5296], ["C", 0.8333, 0.8333, 0.5296], ["C", 0.6667, 1.0, 0.5296], ["C", 0.8333, 0.3333, 0.5296], ["C", 0.0, 0.6667, 0.5296], ["C", 0.0, 0.1667, 0.5296], ["Si", 0.1667, 0.5, 0.4882], ["Si", 0.3333, 0.8333, 0.4882], ["Si", 0.1667, 1.0, 0.4882], ["Si", 0.3333, 0.3333, 0.4882], ["Si", 0.5, 0.6667, 0.4882], ["Si", 0.5, 0.1667, 0.4882], ["Si", 0.6667, 0.5, 0.4882], ["Si", 0.8333, 0.8333, 0.4882], ["Si", 0.6667, 1.0, 0.4882], ["Si", 0.8333, 0.3333, 0.4882], ["Si", 0.0, 0.6667, 0.4882], ["Si", 0.0, 0.1667, 0.4882], ["C", 0.1667, 0.6667, 0.4745], ["C", 0.3333, 0.0, 0.4745], ["C", 0.1667, 0.1667, 0.4745], ["C", 0.3333, 0.5, 0.4745], ["C", 0.5, 0.8333, 0.4745], ["C", 0.5, 0.3333, 0.4745], ["C", 0.6667, 0.6667, 0.4745], ["C", 0.8333, 0.0, 0.4745], ["C", 0.6667, 0.1667, 0.4745], ["C", 0.8333, 0.5, 0.4745], ["C", 0.0, 0.8333, 0.4745], ["C", 0.0, 0.3333, 0.4745], ["Si", 0.1667, 0.6667, 0.4333], ["Si", 0.3333, 0.0, 0.4333], ["Si", 0.1667, 0.1667, 0.4333], ["Si", 0.3333, 0.5, 0.4333], ["Si", 0.5, 0.8333, 0.4333], ["Si", 0.5, 0.3333, 0.4333], ["Si", 0.6667, 0.6667, 0.4333], ["Si", 0.8333, 0.0, 0.4333], ["Si", 0.6667, 0.1667, 0.4333], ["Si", 0.8333, 0.5, 0.4333], ["Si", 0.0, 0.8333, 0.4333], ["Si", 0.0, 0.3333, 0.4333], ["C", 1.0, 0.5, 0.4197], ["C", 0.1667, 0.8333, 0.4197], ["C", 0.0, 0.0, 0.4197], ["C", 0.1667, 0.3333, 0.4197], ["C", 0.3333, 0.6667, 0.4197], ["C", 0.3333, 0.1667, 0.4197], ["C", 0.5, 0.5, 0.4197], ["C", 0.6667, 0.8333, 0.4197], ["C", 0.5, 1.0, 0.4197], ["C", 0.6667, 0.3333, 0.4197], ["C", 0.8333, 0.6667, 0.4197], ["C", 0.8333, 0.1667, 0.4197], ["Si", 1.0, 0.5, 0.3783], ["Si", 0.1667, 0.8333, 0.3783], ["Si", 0.0, 0.0, 0.3783], ["Si", 0.1667, 0.3333, 0.3783], ["Si", 0.3333, 0.6667, 0.3783], ["Si", 0.3333, 0.1667, 0.3783], ["Si", 0.5, 0.5, 0.3783], ["Si", 0.6667, 0.8333, 0.3783], ["Si", 0.5, 1.0, 0.3783], ["Si", 0.6667, 0.3333, 0.3783], ["Si", 0.8333, 0.6667, 0.3783], ["Si", 0.8333, 0.1667, 0.3783], ["C", 0.1667, 0.6667, 0.3646], ["C", 0.3333, 0.0, 0.3646], ["C", 0.1667, 0.1667, 0.3646], ["C", 0.3333, 0.5, 0.3646], ["C", 0.5, 0.8333, 0.3646], ["C", 0.5, 0.3333, 0.3646], ["C", 0.6667, 0.6667, 0.3646], ["C", 0.8333, 0.0, 0.3646], ["C", 0.6667, 0.1667, 0.3646], ["C", 0.8333, 0.5, 0.3646], ["C", 0.0, 0.8333, 0.3646], ["C", 0.0, 0.3333, 0.3646], ["H", 0.1667, 0.6667, 0.3412], ["H", 0.3333, 0.0, 0.3412], ["H", 0.1667, 0.1667, 0.3412], ["H", 0.3333, 0.5, 0.3412], ["H", 0.5, 0.8333, 0.3412], ["H", 0.5, 0.3333, 0.3412], ["H", 0.6667, 0.6667, 0.3412], ["H", 0.8333, 0.0, 0.3412], ["H", 0.6667, 0.1667, 0.3412], ["H", 0.8333, 0.5, 0.3412], ["H", 0.0, 0.8333, 0.3412], ["H", 0.0, 0.3333, 0.3412], ["Si", 0.9992, 0.5032, 0.9999], ["Si", 0.1685, 0.8349, 0.0001], ["Si", 0.0046, 0.0078, 0.9998], ["Si", 0.1693, 0.3355, 0.0007], ["Si", 0.3364, 0.671, 0.0008], ["Si", 0.3317, 0.1692, 0.0001], ["Si", 0.5013, 0.5039, 0.9989], ["Si", 0.6715, 0.8387, 0.9996], ["Si", 0.496, 0.0007, 0.0005], ["Si", 0.6697, 0.335, 0.999], ["Si", 0.8312, 0.6669, 0.0008], ["Si", 0.835, 0.1678, 0.9989], ["C", 0.1674, 0.668, 0.0137], ["C", 0.3317, 0.0025, 0.0141], ["C", 0.1686, 0.1702, 0.015], ["C", 0.3347, 0.5033, 0.0136], ["C", 0.5023, 0.8371, 0.014], ["C", 0.502, 0.3355, 0.0123], ["C", 0.6672, 0.6694, 0.0138], ["C", 0.837, 0.0037, 0.0136], ["C", 0.6662, 0.1674, 0.013], ["C", 0.8328, 0.5008, 0.0142], ["C", 0.0006, 0.8359, 0.0124], ["C", 0.0011, 0.3364, 0.0128], ["Si", 0.1667, 0.6666, 0.0549], ["Si", 0.333, 0.0005, 0.0551], ["Si", 0.1669, 0.1672, 0.0554], ["Si", 0.3337, 0.5006, 0.0548], ["Si", 0.5007, 0.8341, 0.055], ["Si", 0.5006, 0.3338, 0.0543], ["Si", 0.6666, 0.667, 0.0548], ["Si", 0.8341, 0.0007, 0.0547], ["Si", 0.6666, 0.1668, 0.0545], ["Si", 0.8328, 0.4997, 0.055], ["Si", 0.0, 0.834, 0.0545], ["Si", 0.0, 0.3337, 0.0545], ["C", 0.1667, 0.5, 0.0686], ["C", 0.3333, 0.8333, 0.0686], ["C", 0.1667, 1.0, 0.0686], ["C", 0.3333, 0.3333, 0.0686], ["C", 0.5, 0.6667, 0.0686], ["C", 0.5, 0.1667, 0.0686], ["C", 0.6667, 0.5, 0.0686], ["C", 0.8333, 0.8333, 0.0686], ["C", 0.6667, 1.0, 0.0686], ["C", 0.8333, 0.3333, 0.0686], ["C", 0.0, 0.6667, 0.0686], ["C", 0.0, 0.1667, 0.0686], ["Si", 0.1667, 0.5, 0.1099], ["Si", 0.3333, 0.8333, 0.1099], ["Si", 0.1667, 1.0, 0.1099], ["Si", 0.3333, 0.3333, 0.1099], ["Si", 0.5, 0.6667, 0.1099], ["Si", 0.5, 0.1667, 0.1099], ["Si", 0.6667, 0.5, 0.1099], ["Si", 0.8333, 0.8333, 0.1099], ["Si", 0.6667, 1.0, 0.1099], ["Si", 0.8333, 0.3333, 0.1099], ["Si", 0.0, 0.6667, 0.1099], ["Si", 0.0, 0.1667, 0.1099], ["C", 0.1667, 0.6667, 0.1237], ["C", 0.3333, 0.0, 0.1237], ["C", 0.1667, 0.1667, 0.1237], ["C", 0.3333, 0.5, 0.1237], ["C", 0.5, 0.8333, 0.1237], ["C", 0.5, 0.3333, 0.1237], ["C", 0.6667, 0.6667, 0.1237], ["C", 0.8333, 0.0, 0.1237], ["C", 0.6667, 0.1667, 0.1237], ["C", 0.8333, 0.5, 0.1237], ["C", 0.0, 0.8333, 0.1237], ["C", 0.0, 0.3333, 0.1237], ["Si", 0.1667, 0.6667, 0.1649], ["Si", 0.3333, 0.0, 0.1649], ["Si", 0.1667, 0.1667, 0.1649], ["Si", 0.3333, 0.5, 0.1649], ["Si", 0.5, 0.8333, 0.1649], ["Si", 0.5, 0.3333, 0.1649], ["Si", 0.6667, 0.6667, 0.1649], ["Si", 0.8333, 0.0, 0.1649], ["Si", 0.6667, 0.1667, 0.1649], ["Si", 0.8333, 0.5, 0.1649], ["Si", 0.0, 0.8333, 0.1649], ["Si", 0.0, 0.3333, 0.1649], ["C", 1.0, 0.5, 0.1785], ["C", 0.1667, 0.8333, 0.1785], ["C", 0.0, 0.0, 0.1785], ["C", 0.1667, 0.3333, 0.1785], ["C", 0.3333, 0.6667, 0.1785], ["C", 0.3333, 0.1667, 0.1785], ["C", 0.5, 0.5, 0.1785], ["C", 0.6667, 0.8333, 0.1785], ["C", 0.5, 1.0, 0.1785], ["C", 0.6667, 0.3333, 0.1785], ["C", 0.8333, 0.6667, 0.1785], ["C", 0.8333, 0.1667, 0.1785], ["Si", 1.0, 0.5, 0.2198], ["Si", 0.1667, 0.8333, 0.2198], ["Si", 0.0, 0.0, 0.2198], ["Si", 0.1667, 0.3333, 0.2198], ["Si", 0.3333, 0.6667, 0.2198], ["Si", 0.3333, 0.1667, 0.2198], ["Si", 0.5, 0.5, 0.2198], ["Si", 0.6667, 0.8333, 0.2198], ["Si", 0.5, 1.0, 0.2198], ["Si", 0.6667, 0.3333, 0.2198], ["Si", 0.8333, 0.6667, 0.2198], ["Si", 0.8333, 0.1667, 0.2198], ["C", 0.1667, 0.6667, 0.2336], ["C", 0.3333, 0.0, 0.2336], ["C", 0.1667, 0.1667, 0.2336], ["C", 0.3333, 0.5, 0.2336], ["C", 0.5, 0.8333, 0.2336], ["C", 0.5, 0.3333, 0.2336], ["C", 0.6667, 0.6667, 0.2336], ["C", 0.8333, 0.0, 0.2336], ["C", 0.6667, 0.1667, 0.2336], ["C", 0.8333, 0.5, 0.2336], ["C", 0.0, 0.8333, 0.2336], ["C", 0.0, 0.3333, 0.2336], ["H", 0.1667, 0.6667, 0.2569], ["H", 0.3333, 0.0, 0.2569], ["H", 0.1667, 0.1667, 0.2569], ["H", 0.3333, 0.5, 0.2569], ["H", 0.5, 0.8333, 0.2569], ["H", 0.5, 0.3333, 0.2569], ["H", 0.6667, 0.6667, 0.2569], ["H", 0.8333, 0.0, 0.2569], ["H", 0.6667, 0.1667, 0.2569], ["H", 0.8333, 0.5, 0.2569], ["H", 0.0, 0.8333, 0.2569], ["H", 0.0, 0.3333, 0.2569], ["O", 0.3621, 0.1297, 0.6886], ["O", 0.3464, 0.6889, 0.9645], ["O", 0.3166, 0.0595, 0.7467], ["Y", 0.731, 0.7279, 0.6706], ["O", 0.2113, 0.6296, 0.9152], ["O", 0.8455, 0.6773, 0.6354], ["O", 0.48, 0.663, 0.6847], ["O", 0.3144, 0.169, 0.9643], ["O", 0.1497, 0.1885, 0.7453], ["O", 0.1253, 0.6749, 0.8278], ["O", 0.4045, 0.2482, 0.8566], ["Ta", 0.0441, 0.7218, 0.6647], ["O", 0.4042, 0.8742, 0.8016], ["O", 0.064, 0.4441, 0.8629], ["Y", 0.9352, 0.6517, 0.7822], ["O", 0.4489, 0.5374, 0.8972], ["Ta", 0.2029, 0.0979, 0.7759], ["Ta", 0.0271, 0.8506, 0.8922], ["O", 0.3482, 0.1881, 0.6341], ["O", 0.4859, 0.7626, 0.7458], ["O", 0.8629, 0.1253, 0.7556], ["O", 0.0297, 0.209, 0.6931], ["Ta", 0.0723, 0.456, 0.8192], ["O", 0.6089, 0.2973, 0.8029], ["Y", 0.641, 0.0086, 0.6647], ["Y", 0.9748, 0.3614, 0.6651], ["O", 0.1941, 0.5008, 0.6815], ["O", 0.8469, 0.5777, 0.739], ["O", 0.5588, 0.7297, 0.8369], ["Ta", 0.0711, 0.4399, 0.903], ["O", 0.9853, 0.5135, 0.9642], ["O", 0.1555, 0.4611, 0.7397], ["Ta", 0.5433, 0.0885, 0.797], ["O", 0.3415, 0.2362, 0.909], ["O", 0.1157, 0.2997, 0.9119], ["Y", 0.4718, 0.6919, 0.7931], ["O", 0.2516, 0.53, 0.8043], ["O", 0.6729, 0.4782, 0.9129], ["Ta", 0.2402, 0.8716, 0.8225], ["O", 0.5198, 0.9693, 0.7092], ["Ta", 0.3138, 0.8171, 0.9365], ["O", 0.699, 0.891, 0.7786], ["Y", 0.662, 0.1272, 0.9353], ["O", 0.3554, 0.086, 0.8062], ["O", 0.9767, 0.6775, 0.9135], ["O", 0.5335, 0.5207, 0.7954], ["Ta", 0.0293, 0.2678, 0.732], ["O", 0.3552, 0.3514, 0.6772], ["O", 0.9132, 0.5299, 0.6816], ["O", 0.3453, 0.6526, 0.632], ["O", 0.0278, 0.034, 0.9643], ["O", 0.9761, 0.8367, 0.6816], ["Ta", 0.3777, 0.0835, 0.8812], ["O", 0.4986, 0.5143, 0.9639], ["O", 0.83, 0.1645, 0.9638], ["Ta", 0.8614, 0.0574, 0.8016], ["O", 0.6748, 0.8461, 0.6367], ["O", 0.5917, 0.3055, 0.735], ["O", 0.5551, 0.1739, 0.8976], ["O", 0.7353, 0.9154, 0.7053], ["Ta", 0.5061, 0.4092, 0.8896], ["Ta", 0.6579, 0.9435, 0.7395], ["Ta", 0.4715, 0.119, 0.7199], ["O", 0.4766, 0.9958, 0.9646], ["O", 0.0199, 0.5356, 0.6336], ["O", 0.2535, 0.9224, 0.9081], ["O", 0.6998, 0.0962, 0.8148], ["O", 0.9483, 0.4658, 0.7926], ["O", 0.832, 0.7733, 0.8804], ["O", 0.4042, 0.9781, 0.8522], ["Ta", 0.1749, 0.1812, 0.9394], ["O", 0.8781, 0.3728, 0.9149], ["Ta", 0.8386, 0.5181, 0.9387], ["O", 0.6483, 0.4864, 0.6859], ["Ta", 0.4822, 0.3586, 0.8164], ["O", 0.0098, 0.0172, 0.634], ["O", 0.5826, 0.0738, 0.758], ["Ta", 0.3499, 0.5163, 0.6594], ["O", 0.9947, 0.2512, 0.8138], ["O", 0.1327, 0.8723, 0.7885], ["O", 0.8153, 0.691, 0.8137], ["O", 0.1905, 0.7618, 0.6912], ["Ta", 0.7309, 0.7377, 0.8432], ["Ta", 0.5127, 0.311, 0.6633], ["O", 0.8252, 0.1751, 0.6362], ["O", 0.4962, 0.998, 0.6338], ["Y", 0.1529, 0.1189, 0.6687], ["O", 0.8235, 0.647, 0.9648], ["O", 0.1765, 0.3254, 0.965], ["O", 0.8358, 0.9446, 0.8349], ["O", 0.6473, 0.3398, 0.6327], ["O", 0.8747, 0.3207, 0.7151], ["O", 0.4955, 0.8793, 0.9192], ["O", 0.6749, 0.8417, 0.9645], ["O", 0.6258, 0.231, 0.6842], ["O", 0.1378, 0.9148, 0.857], ["O", 0.0097, 0.0197, 0.7885], ["Y", 0.5233, 0.6834, 0.936], ["Y", 0.3014, 0.667, 0.714], ["O", 0.2927, 0.2712, 0.7979], ["O", 0.0613, 0.016, 0.9106], ["O", 0.1848, 0.8301, 0.9646], ["O", 0.1631, 0.8393, 0.6332], ["O", 0.6884, 0.3397, 0.9624], ["Ta", 0.7718, 0.4295, 0.7124], ["O", 0.1693, 0.3428, 0.635], ["O", 0.5969, 0.4985, 0.8515], ["O", 0.5064, 0.5005, 0.6343]]}, "structure_after_r2scan": {"lattice_angstrom": [[9.228, 5.328, 0.0], [-9.228, 5.328, 0.0], [0.0, 0.0, 45.815]], "sites_fractional": [["Si", 0.0039, 0.507, 0.5981], ["Si", 0.1665, 0.8351, 0.5977], ["Si", 1.0, 0.0008, 0.5987], ["Si", 0.1659, 0.3323, 0.5982], ["Si", 0.3353, 0.6653, 0.5971], ["Si", 0.3348, 0.1689, 0.5974], ["Si", 0.5027, 0.5002, 0.5974], ["Si", 0.6678, 0.8348, 0.5998], ["Si", 0.4973, 0.9985, 0.5984], ["Si", 0.6645, 0.3336, 0.5971], ["Si", 0.8355, 0.6672, 0.5991], ["Si", 0.83, 0.1662, 0.5993], ["C", 0.1702, 0.67, 0.5841], ["C", 0.3329, 0.0011, 0.5846], ["C", 0.1669, 0.1672, 0.5845], ["C", 0.3339, 0.4977, 0.5841], ["C", 0.5015, 0.8335, 0.5848], ["C", 0.5, 0.3344, 0.5835], ["C", 0.6687, 0.6686, 0.5855], ["C", 0.8327, 0.0012, 0.5854], ["C", 0.6653, 0.1665, 0.5848], ["C", 0.8338, 0.5005, 0.5848], ["C", 0.9994, 0.8338, 0.5845], ["C", 0.999, 0.3345, 0.5858], ["Si", 0.1673, 0.6674, 0.5431], ["Si", 0.333, 1.0, 0.5433], ["Si", 0.1667, 0.1667, 0.5433], ["Si", 0.3333, 0.499, 0.5431], ["Si", 0.5007, 0.8335, 0.5435], ["Si", 0.4996, 0.3335, 0.5428], ["Si", 0.6673, 0.6675, 0.5437], ["Si", 0.8328, 1.0, 0.5438], ["Si", 0.6665, 0.1664, 0.5434], ["Si", 0.8334, 0.5001, 0.5434], ["Si", 0.9996, 0.8333, 0.5434], ["Si", 0.9994, 0.3332, 0.5438], ["C", 0.1667, 0.5, 0.5296], ["C", 0.3333, 0.8333, 0.5296], ["C", 0.1667, 1.0, 0.5296], ["C", 0.3333, 0.3333, 0.5296], ["C", 0.5, 0.6667, 0.5296], ["C", 0.5, 0.1667, 0.5296], ["C", 0.6667, 0.5, 0.5296], ["C", 0.8333, 0.8333, 0.5296], ["C", 0.6667, 1.0, 0.5296], ["C", 0.8333, 0.3333, 0.5296], ["C", 0.0, 0.6667, 0.5296], ["C", 0.0, 0.1667, 0.5296], ["Si", 0.1667, 0.5, 0.4882], ["Si", 0.3333, 0.8333, 0.4882], ["Si", 0.1667, 1.0, 0.4882], ["Si", 0.3333, 0.3333, 0.4882], ["Si", 0.5, 0.6667, 0.4882], ["Si", 0.5, 0.1667, 0.4882], ["Si", 0.6667, 0.5, 0.4882], ["Si", 0.8333, 0.8333, 0.4882], ["Si", 0.6667, 1.0, 0.4882], ["Si", 0.8333, 0.3333, 0.4882], ["Si", 0.0, 0.6667, 0.4882], ["Si", 0.0, 0.1667, 0.4882], ["C", 0.1667, 0.6667, 0.4745], ["C", 0.3333, 0.0, 0.4745], ["C", 0.1667, 0.1667, 0.4745], ["C", 0.3333, 0.5, 0.4745], ["C", 0.5, 0.8333, 0.4745], ["C", 0.5, 0.3333, 0.4745], ["C", 0.6667, 0.6667, 0.4745], ["C", 0.8333, 0.0, 0.4745], ["C", 0.6667, 0.1667, 0.4745], ["C", 0.8333, 0.5, 0.4745], ["C", 0.0, 0.8333, 0.4745], ["C", 0.0, 0.3333, 0.4745], ["Si", 0.1667, 0.6667, 0.4333], ["Si", 0.3333, 0.0, 0.4333], ["Si", 0.1667, 0.1667, 0.4333], ["Si", 0.3333, 0.5, 0.4333], ["Si", 0.5, 0.8333, 0.4333], ["Si", 0.5, 0.3333, 0.4333], ["Si", 0.6667, 0.6667, 0.4333], ["Si", 0.8333, 0.0, 0.4333], ["Si", 0.6667, 0.1667, 0.4333], ["Si", 0.8333, 0.5, 0.4333], ["Si", 0.0, 0.8333, 0.4333], ["Si", 0.0, 0.3333, 0.4333], ["C", 1.0, 0.5, 0.4197], ["C", 0.1667, 0.8333, 0.4197], ["C", 0.0, 0.0, 0.4197], ["C", 0.1667, 0.3333, 0.4197], ["C", 0.3333, 0.6667, 0.4197], ["C", 0.3333, 0.1667, 0.4197], ["C", 0.5, 0.5, 0.4197], ["C", 0.6667, 0.8333, 0.4197], ["C", 0.5, 1.0, 0.4197], ["C", 0.6667, 0.3333, 0.4197], ["C", 0.8333, 0.6667, 0.4197], ["C", 0.8333, 0.1667, 0.4197], ["Si", 1.0, 0.5, 0.3783], ["Si", 0.1667, 0.8333, 0.3783], ["Si", 0.0, 0.0, 0.3783], ["Si", 0.1667, 0.3333, 0.3783], ["Si", 0.3333, 0.6667, 0.3783], ["Si", 0.3333, 0.1667, 0.3783], ["Si", 0.5, 0.5, 0.3783], ["Si", 0.6667, 0.8333, 0.3783], ["Si", 0.5, 1.0, 0.3783], ["Si", 0.6667, 0.3333, 0.3783], ["Si", 0.8333, 0.6667, 0.3783], ["Si", 0.8333, 0.1667, 0.3783], ["C", 0.1667, 0.6667, 0.3646], ["C", 0.3333, 0.0, 0.3646], ["C", 0.1667, 0.1667, 0.3646], ["C", 0.3333, 0.5, 0.3646], ["C", 0.5, 0.8333, 0.3646], ["C", 0.5, 0.3333, 0.3646], ["C", 0.6667, 0.6667, 0.3646], ["C", 0.8333, 0.0, 0.3646], ["C", 0.6667, 0.1667, 0.3646], ["C", 0.8333, 0.5, 0.3646], ["C", 0.0, 0.8333, 0.3646], ["C", 0.0, 0.3333, 0.3646], ["H", 0.1667, 0.6667, 0.3412], ["H", 0.3333, 0.0, 0.3412], ["H", 0.1667, 0.1667, 0.3412], ["H", 0.3333, 0.5, 0.3412], ["H", 0.5, 0.8333, 0.3412], ["H", 0.5, 0.3333, 0.3412], ["H", 0.6667, 0.6667, 0.3412], ["H", 0.8333, 0.0, 0.3412], ["H", 0.6667, 0.1667, 0.3412], ["H", 0.8333, 0.5, 0.3412], ["H", 0.0, 0.8333, 0.3412], ["H", 0.0, 0.3333, 0.3412], ["Si", 0.9979, 0.4996, 0.0001], ["Si", 0.1674, 0.8317, 1.0], ["Si", 0.0019, 0.0033, 0.0001], ["Si", 0.1675, 0.3316, 0.0005], ["Si", 0.3347, 0.6668, 0.0011], ["Si", 0.3299, 0.1656, 0.0003], ["Si", 0.4997, 0.5002, 0.9991], ["Si", 0.6695, 0.835, 0.9994], ["Si", 0.494, 0.9967, 0.0005], ["Si", 0.6674, 0.3307, 0.9994], ["Si", 0.8297, 0.6632, 0.0005], ["Si", 0.8329, 0.164, 0.999], ["C", 0.1662, 0.665, 0.0136], ["C", 0.3304, 0.9995, 0.0139], ["C", 0.1667, 0.1667, 0.0149], ["C", 0.3329, 0.4995, 0.0136], ["C", 0.5008, 0.8337, 0.0138], ["C", 0.5002, 0.3321, 0.0123], ["C", 0.6662, 0.6664, 0.0137], ["C", 0.8349, 0.0002, 0.0136], ["C", 0.6645, 0.1637, 0.0129], ["C", 0.8315, 0.4979, 0.0141], ["C", 0.9993, 0.8324, 0.0121], ["C", 0.9997, 0.333, 0.0127], ["Si", 0.1665, 0.6661, 0.055], ["Si", 0.3327, 0.0, 0.055], ["Si", 0.1665, 0.1666, 0.0554], ["Si", 0.3332, 0.4999, 0.0549], ["Si", 0.5005, 0.8336, 0.0549], ["Si", 0.5002, 0.3332, 0.0544], ["Si", 0.6665, 0.6666, 0.0547], ["Si", 0.8337, 0.0001, 0.0547], ["Si", 0.6661, 0.166, 0.0546], ["Si", 0.8325, 0.4992, 0.0551], ["Si", 0.9998, 0.8333, 0.0545], ["Si", 0.9999, 0.3332, 0.0545], ["C", 0.1667, 0.5, 0.0686], ["C", 0.3333, 0.8333, 0.0686], ["C", 0.1667, 1.0, 0.0686], ["C", 0.3333, 0.3333, 0.0686], ["C", 0.5, 0.6667, 0.0686], ["C", 0.5, 0.1667, 0.0686], ["C", 0.6667, 0.5, 0.0686], ["C", 0.8333, 0.8333, 0.0686], ["C", 0.6667, 1.0, 0.0686], ["C", 0.8333, 0.3333, 0.0686], ["C", 0.0, 0.6667, 0.0686], ["C", 0.0, 0.1667, 0.0686], ["Si", 0.1667, 0.5, 0.1099], ["Si", 0.3333, 0.8333, 0.1099], ["Si", 0.1667, 1.0, 0.1099], ["Si", 0.3333, 0.3333, 0.1099], ["Si", 0.5, 0.6667, 0.1099], ["Si", 0.5, 0.1667, 0.1099], ["Si", 0.6667, 0.5, 0.1099], ["Si", 0.8333, 0.8333, 0.1099], ["Si", 0.6667, 1.0, 0.1099], ["Si", 0.8333, 0.3333, 0.1099], ["Si", 0.0, 0.6667, 0.1099], ["Si", 0.0, 0.1667, 0.1099], ["C", 0.1667, 0.6667, 0.1237], ["C", 0.3333, 0.0, 0.1237], ["C", 0.1667, 0.1667, 0.1237], ["C", 0.3333, 0.5, 0.1237], ["C", 0.5, 0.8333, 0.1237], ["C", 0.5, 0.3333, 0.1237], ["C", 0.6667, 0.6667, 0.1237], ["C", 0.8333, 0.0, 0.1237], ["C", 0.6667, 0.1667, 0.1237], ["C", 0.8333, 0.5, 0.1237], ["C", 0.0, 0.8333, 0.1237], ["C", 0.0, 0.3333, 0.1237], ["Si", 0.1667, 0.6667, 0.1649], ["Si", 0.3333, 0.0, 0.1649], ["Si", 0.1667, 0.1667, 0.1649], ["Si", 0.3333, 0.5, 0.1649], ["Si", 0.5, 0.8333, 0.1649], ["Si", 0.5, 0.3333, 0.1649], ["Si", 0.6667, 0.6667, 0.1649], ["Si", 0.8333, 0.0, 0.1649], ["Si", 0.6667, 0.1667, 0.1649], ["Si", 0.8333, 0.5, 0.1649], ["Si", 0.0, 0.8333, 0.1649], ["Si", 0.0, 0.3333, 0.1649], ["C", 1.0, 0.5, 0.1785], ["C", 0.1667, 0.8333, 0.1785], ["C", 0.0, 0.0, 0.1785], ["C", 0.1667, 0.3333, 0.1785], ["C", 0.3333, 0.6667, 0.1785], ["C", 0.3333, 0.1667, 0.1785], ["C", 0.5, 0.5, 0.1785], ["C", 0.6667, 0.8333, 0.1785], ["C", 0.5, 1.0, 0.1785], ["C", 0.6667, 0.3333, 0.1785], ["C", 0.8333, 0.6667, 0.1785], ["C", 0.8333, 0.1667, 0.1785], ["Si", 1.0, 0.5, 0.2198], ["Si", 0.1667, 0.8333, 0.2198], ["Si", 0.0, 0.0, 0.2198], ["Si", 0.1667, 0.3333, 0.2198], ["Si", 0.3333, 0.6667, 0.2198], ["Si", 0.3333, 0.1667, 0.2198], ["Si", 0.5, 0.5, 0.2198], ["Si", 0.6667, 0.8333, 0.2198], ["Si", 0.5, 1.0, 0.2198], ["Si", 0.6667, 0.3333, 0.2198], ["Si", 0.8333, 0.6667, 0.2198], ["Si", 0.8333, 0.1667, 0.2198], ["C", 0.1667, 0.6667, 0.2336], ["C", 0.3333, 0.0, 0.2336], ["C", 0.1667, 0.1667, 0.2336], ["C", 0.3333, 0.5, 0.2336], ["C", 0.5, 0.8333, 0.2336], ["C", 0.5, 0.3333, 0.2336], ["C", 0.6667, 0.6667, 0.2336], ["C", 0.8333, 0.0, 0.2336], ["C", 0.6667, 0.1667, 0.2336], ["C", 0.8333, 0.5, 0.2336], ["C", 0.0, 0.8333, 0.2336], ["C", 0.0, 0.3333, 0.2336], ["H", 0.1667, 0.6667, 0.2569], ["H", 0.3333, 0.0, 0.2569], ["H", 0.1667, 0.1667, 0.2569], ["H", 0.3333, 0.5, 0.2569], ["H", 0.5, 0.8333, 0.2569], ["H", 0.5, 0.3333, 0.2569], ["H", 0.6667, 0.6667, 0.2569], ["H", 0.8333, 0.0, 0.2569], ["H", 0.6667, 0.1667, 0.2569], ["H", 0.8333, 0.5, 0.2569], ["H", 0.0, 0.8333, 0.2569], ["H", 0.0, 0.3333, 0.2569], ["O", 0.3551, 0.1159, 0.688], ["O", 0.344, 0.6798, 0.9646], ["O", 0.2995, 0.0331, 0.7451], ["Y", 0.724, 0.7126, 0.6695], ["O", 0.2072, 0.6172, 0.9154], ["O", 0.8411, 0.6661, 0.6349], ["O", 0.4742, 0.6498, 0.6847], ["O", 0.3104, 0.1614, 0.9643], ["O", 0.1349, 0.1639, 0.7444], ["O", 0.1108, 0.6503, 0.8251], ["O", 0.3867, 0.2288, 0.8565], ["Ta", 0.0368, 0.7058, 0.6641], ["O", 0.3901, 0.8463, 0.8019], ["O", 0.055, 0.4271, 0.8629], ["Y", 0.9269, 0.6205, 0.7833], ["O", 0.4459, 0.5222, 0.8975], ["Ta", 0.1881, 0.0726, 0.7744], ["Ta", 0.0196, 0.8337, 0.8921], ["O", 0.3446, 0.1806, 0.6336], ["O", 0.4745, 0.7402, 0.7458], ["O", 0.8498, 0.1021, 0.7555], ["O", 0.022, 0.1921, 0.6921], ["Ta", 0.0597, 0.4254, 0.8196], ["O", 0.5955, 0.2702, 0.804], ["Y", 0.6368, 0.9967, 0.6639], ["Y", 0.9718, 0.3488, 0.664], ["O", 0.1886, 0.4849, 0.6815], ["O", 0.8426, 0.5483, 0.7399], ["O", 0.5495, 0.7051, 0.8366], ["Ta", 0.0662, 0.4275, 0.9033], ["O", 0.9829, 0.5066, 0.9642], ["O", 0.1383, 0.4364, 0.7393], ["Ta", 0.532, 0.0616, 0.7989], ["O", 0.3334, 0.2184, 0.9088], ["O", 0.109, 0.2854, 0.9116], ["Y", 0.4597, 0.6658, 0.7929], ["O", 0.2385, 0.5025, 0.8041], ["O", 0.6674, 0.4613, 0.9128], ["Ta", 0.2263, 0.8485, 0.8216], ["O", 0.5164, 0.9565, 0.7094], ["Ta", 0.31, 0.8046, 0.9368], ["O", 0.6864, 0.8662, 0.7789], ["Y", 0.6587, 0.1136, 0.9352], ["O", 0.3404, 0.0613, 0.8044], ["O", 0.9712, 0.6621, 0.9131], ["O", 0.52, 0.4933, 0.7962], ["Ta", 0.0146, 0.2441, 0.7311], ["O", 0.3521, 0.3412, 0.6765], ["O", 0.9055, 0.5114, 0.6816], ["O", 0.3411, 0.6458, 0.6323], ["O", 0.0219, 0.0263, 0.9642], ["O", 0.9642, 0.8144, 0.6818], ["Ta", 0.3698, 0.0658, 0.8805], ["O", 0.4969, 0.5078, 0.9641], ["O", 0.8265, 0.1585, 0.9638], ["Ta", 0.8488, 0.0287, 0.8016], ["O", 0.6709, 0.8376, 0.6364], ["O", 0.582, 0.2836, 0.7351], ["O", 0.5475, 0.1594, 0.8966], ["O", 0.7261, 0.8966, 0.7062], ["Ta", 0.4989, 0.3908, 0.8901], ["Ta", 0.6462, 0.9234, 0.7397], ["Ta", 0.4603, 0.1004, 0.7196], ["O", 0.474, 0.988, 0.9643], ["O", 0.0162, 0.5281, 0.6337], ["O", 0.2488, 0.9047, 0.907], ["O", 0.692, 0.0716, 0.8157], ["O", 0.9294, 0.4283, 0.7938], ["O", 0.824, 0.7542, 0.8799], ["O", 0.4026, 0.9728, 0.8496], ["Ta", 0.1691, 0.1702, 0.9398], ["O", 0.8746, 0.3627, 0.9152], ["Ta", 0.833, 0.506, 0.9394], ["O", 0.6426, 0.4714, 0.6863], ["Ta", 0.4652, 0.3282, 0.8164], ["O", 0.0051, 0.008, 0.6338], ["O", 0.5674, 0.0501, 0.7596], ["Ta", 0.3457, 0.5066, 0.6588], ["O", 0.9865, 0.2219, 0.8144], ["O", 0.1208, 0.8468, 0.7876], ["O", 0.8049, 0.6629, 0.8137], ["O", 0.1825, 0.7435, 0.6909], ["Ta", 0.7186, 0.7068, 0.8431], ["Ta", 0.5076, 0.2987, 0.6629], ["O", 0.8199, 0.166, 0.6357], ["O", 0.4949, 0.9936, 0.6337], ["Y", 0.1506, 0.1095, 0.6677], ["O", 0.8205, 0.6404, 0.9643], ["O", 0.1748, 0.3186, 0.9646], ["O", 0.8254, 0.9154, 0.8342], ["O", 0.6439, 0.3322, 0.6327], ["O", 0.8609, 0.2938, 0.7138], ["O", 0.4909, 0.8681, 0.9188], ["O", 0.6716, 0.8362, 0.9642], ["O", 0.6165, 0.2157, 0.6839], ["O", 0.1293, 0.8912, 0.8564], ["O", 0.9948, 0.9905, 0.787], ["Y", 0.5227, 0.674, 0.9362], ["Y", 0.2904, 0.6473, 0.7142], ["O", 0.2781, 0.2452, 0.7967], ["O", 0.0561, 0.9995, 0.9105], ["O", 0.1833, 0.8245, 0.9643], ["O", 0.1575, 0.8312, 0.6336], ["O", 0.6846, 0.3318, 0.9627], ["Ta", 0.7631, 0.4078, 0.7117], ["O", 0.1668, 0.3354, 0.6346], ["O", 0.5878, 0.4736, 0.8516], ["O", 0.5057, 0.497, 0.6342]]}, "definitions": "The barrier for holes is the channel's valence edge less the insulator's, and that for electrons is the insulator's conduction edge less the channel's. By our own rule, the glass's valence edge passes over one filled level for every 20 anions, which in oxides usually puts it 0.2 to 0.7 eV under the highest, and with nitrogen can put it further. Its conduction edge passes over up to as many empty levels that are spread over fewer than ten atoms.", "run_times": ["r²SCAN and HSE06 on the channel's crystal (8 atoms): 8 s on 16 vCPUs (Intel Xeon).", "melt, quench and vibrations of the glass with PET-MAD, 6 runs (96 atoms): 1,650 to 1,811 s each on 4 vCPUs (AMD EPYC).", "r²SCAN relaxation of the glass in the DFT code, 6 runs (96 atoms): 253 to 549 s each on 16 vCPUs (AMD EPYC, Intel Xeon).", "levels of the glass in the DFT code, once with HSE06 and twice with dielectric-dependent PBE0, 6 runs (96 atoms): 205 to 773 s each on 16 vCPUs (AMD EPYC, Intel Xeon).", "melt and quench of the insulator on the channel with PET-MAD, 10 runs (276 atoms): 785 to 1,964 s each on 16 vCPUs (AMD EPYC, Intel Xeon).", "r²SCAN relaxation of the stack in the DFT code, 10 runs (372 atoms): 167 to 410 s each on 16 vCPUs (AMD EPYC, Intel Xeon)."]}